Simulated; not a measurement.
{"formula": "HfO2", "space_group": "P4_2/nmc", "property": "a dopant's or impurity's charge states, levels and formation energy", "of": {"defect": "interstitial Ru"}, "series": ["Guests between the atoms in HfO2 (P4_2/nmc)", "Ru between the atoms in different crystals"], "results": {"r²SCAN": {"method": {"name": "r²SCAN supercell at one k-point, searched from several starting structures in PBEsol, corrected for its size, and set against HSE06's band edges", "program": "VASP 6.6.1 for the supercells and the alignment of the band edges, and our DFT code for the host's permittivities, gap in HSE06 and competing phases, with our own scripts for the search, the relaxations and the size correction", "known_error": "As it's run here, against 10 measured levels of interstitials (all in Si or Ge), this method was 0.08 eV off on average, or 7% of the gap (18% at worst), where guessing mid-gap is 27% off. Any that it didn't find in the gap (2) count as at its edge. That passed our mark. As it's run here, against 33 measured levels of 4d and 5d metals on a site (21 in Si or Ge), this method was 0.18 eV off on average, or 14% of the gap (35% at worst), and mostly too high, where guessing mid-gap is 26% off. Any that it didn't find in the gap (5) count as at its edge. That passed our mark. The tests of the method as it's run here weren't blind: the calculation, and our rules for which values count, were refined after results on those cases had been seen, though nothing was fitted to them. Formation energies were checked only for 8 interstitial 3d metals in Si, and were 0.43 eV (16%) from measured ones on average, and mostly too low.", "formation_energies": "They are VASP's, and aren't shifted to our DFT code's, since no repeat in that code gave one. Only one of the host's elements is set by our DFT code's formation energy of the host. VASP's PAW files here are lighter, and on 247 binary compounds such files' formation energies differed from our DFT code's by 2% on average, but by up to 0.6 eV an ion in oxides."}, "values": {"stable_charges": null, "transition_levels": null, "formation_energy_with_fermi_level_at_valence_band_top_eV": null, "formation_energy_with_fermi_level_in_mid_gap_eV": null}}, "HSE06": {"method": {"name": "HSE06 supercell at one k-point, with the atoms relaxed from where r²SCAN left them after a search in PBEsol, and corrected for its size", "program": "Our DFT code, after the semilocal runs in VASP 6.6.1, with our own scripts for the search, the relaxations and the size correction", "known_error": "As it's run here, against 9 measured levels of interstitials (all in Si or Ge), this method was 0.13 eV off on average, or 12% of the gap (28% at worst), where guessing mid-gap is 26% off. Any that it didn't find in the gap (2) count as at its edge. That missed our pass mark, since it lacked over a fifth of the levels. It gave no value for 1 more. As it's run here, against 33 measured levels of 4d and 5d metals on a site (21 in Si or Ge), this method was 0.12 eV off on average, or 10% of the gap (32% at worst), and mostly too high, where guessing mid-gap is 26% off. Any that it didn't find in the gap (6) count as at its edge. That passed our mark. The tests of the method as it's run here weren't blind: the calculation, and our rules for which values count, were refined after results on those cases had been seen, though nothing was fitted to them."}, "values": {"stable_charges": null, "transition_levels": null}}, "DD-RSH-CAM": {"method": {"name": "DD-RSH-CAM supercell at one k-point, with the atoms relaxed from where r²SCAN left them after a search in PBEsol, and corrected for its size", "program": "Our DFT code, after the semilocal runs in VASP 6.6.1, with our own scripts for the search, the relaxations and the size correction", "known_error": "As it's run here, against 9 measured levels of interstitials (all in Si or Ge), this method was 0.23 eV off on average, or 20% of the gap (54% at worst), and mostly too high, where guessing mid-gap is 26% off. Any that it didn't find in the gap (2) count as at its edge. That missed our pass mark, since it lacked over a fifth of the levels. It gave no value for 1 more. As it's run here, against 31 measured levels of 4d and 5d metals on a site (21 in Si or Ge), this method was 0.17 eV off on average, or 13% of the gap (32% at worst), and mostly too high, where guessing mid-gap is 25% off. Any that it didn't find in the gap (6) count as at its edge. That passed our mark. It gave no value for 2 more. The tests of the method as it's run here weren't blind: the calculation, and our rules for which values count, were refined after results on those cases had been seen, though nothing was fitted to them."}, "values": {"stable_charges": null, "transition_levels": null}}}, "explaining_quantities": {"about": "These are for the first supercell, and the charges that came out stable, except those whose energy is only an estimate. Each functional relaxes from the last one's structure, and stops once it's predicted to gain under 8 meV more (16 in r²SCAN, after its first step), so distances may be a few hundredths of an Å off its own minimum, or still the last one's. One k-point can split bonds that should be equal, by as much as 6% for a soft centre in a narrow gap, and so a splitting of that size doesn't show a real distortion. A guest's move off its site may be false too. Orbitals are Kohn–Sham ones at the supercell's one k-point, which misses the band edges, and count from that functional's own valence-band top with no correction for the cell's charge, so they aren't transition levels. The nearest atoms needn't all be bonded.", "host_band_edges_on_r²SCAN's_structure_with_the_mean_potentials_aligned": {"r²SCAN": {"valence_band_top_eV": 0.0, "conduction_band_bottom_eV": 5.25}, "HSE06": {"valence_band_top_eV": -0.68, "conduction_band_bottom_eV": 5.68}}, "r²SCAN": {"moments_and_shares": "within VASP's atomic spheres", "by_charge": {"+6": {"is_settled": false, "nearest_atoms_Å": {"O": [1.86, 1.91, 1.91, 1.93, 2.06, 2.19]}, "largest_move_of_a_host_atom_Å": 0.51, "the_cell's_moment_μB": 2, "moment_on_the_guest_μB": 1.04, "highest_filled_orbital": {"eV": -0.13, "percent_on_the_guest": 11}, "lowest_empty_orbital": {"eV": 0.68, "percent_on_the_guest": 53}}, "+5": {"is_settled": false, "nearest_atoms_Å": {"O": [1.91, 1.91, 1.91, 1.92, 1.97, 1.97]}, "largest_move_of_a_host_atom_Å": 0.9, "the_cell's_moment_μB": 3, "moment_on_the_guest_μB": 1.85, "highest_filled_orbital": {"eV": 0.06, "percent_on_the_guest": 24}, "lowest_empty_orbital": {"eV": 1.42, "percent_on_the_guest": 60}}, "+3": {"is_settled": false, "nearest_atoms_Å": {"O": [1.99, 2.0, 2.04, 2.04, 2.05, 2.05]}, "largest_move_of_a_host_atom_Å": 0.51, "the_cell's_moment_μB": 1, "moment_on_the_guest_μB": 0.77, "highest_filled_orbital": {"eV": 1.05, "percent_on_the_guest": 59}, "lowest_empty_orbital": {"eV": 1.89, "percent_on_the_guest": 72}}, "+2": {"is_settled": false, "nearest_atoms_Å": {"O": [2.03, 2.04, 2.07, 2.07, 2.1, 2.11], "Hf": [2.49]}, "largest_move_of_a_host_atom_Å": 0.52, "the_cell's_moment_μB": 0, "highest_filled_orbital": {"eV": 1.41, "percent_on_the_guest": 72}, "lowest_empty_orbital": {"eV": 4.55, "percent_on_the_guest": 58}}, "0": {"is_settled": false, "nearest_atoms_Å": {"O": [2.03, 2.14, 2.16, 2.4], "Hf": [2.44]}, "largest_move_of_a_host_atom_Å": 0.83, "the_cell's_moment_μB": 0, "highest_filled_orbital": {"eV": 2.66, "percent_on_the_guest": 63}, "lowest_empty_orbital": {"eV": 4.86, "percent_on_the_guest": 58}}, "-1": {"is_settled": false, "nearest_atoms_Å": {"O": [2.11, 2.14, 2.19, 2.41, 2.49], "Hf": [2.45, 2.54, 2.63]}, "largest_move_of_a_host_atom_Å": 0.84, "the_cell's_moment_μB": 1, "moment_on_the_guest_μB": 0.77, "highest_filled_orbital": {"eV": 3.49, "percent_on_the_guest": 61}, "lowest_empty_orbital": {"eV": 4.73, "percent_on_the_guest": 46}}}}, "HSE06": {"moments_and_shares": "Hirshfeld's and Voronoi's, in our DFT code", "by_charge": {"+6": {"is_settled": false, "nearest_atoms_Å": {"O": [1.82, 1.89, 1.89, 1.9, 2.04, 2.07, 2.14]}, "largest_move_of_a_host_atom_Å": 0.53, "the_cell's_moment_μB": 2, "moment_on_the_guest_μB": 1.07, "highest_filled_orbital": {"eV": -0.12, "percent_on_the_guest": 0}, "lowest_empty_orbital": {"eV": 1.73, "percent_on_the_guest": 46}}, "+5": {"is_settled": false, "nearest_atoms_Å": {"O": [1.88, 1.89, 1.89, 1.89, 1.95, 1.95]}, "largest_move_of_a_host_atom_Å": 0.89, "the_cell's_moment_μB": 3, "moment_on_the_guest_μB": 1.83, "highest_filled_orbital": {"eV": -0.03, "percent_on_the_guest": 11}, "lowest_empty_orbital": {"eV": 2.55, "percent_on_the_guest": 51}}, "+3": {"is_settled": false, "nearest_atoms_Å": {"O": [1.98, 1.98, 2.02, 2.02, 2.03, 2.03]}, "largest_move_of_a_host_atom_Å": 0.51, "the_cell's_moment_μB": 1, "moment_on_the_guest_μB": 0.73, "highest_filled_orbital": {"eV": 1.02, "percent_on_the_guest": 48}, "lowest_empty_orbital": {"eV": 3.31, "percent_on_the_guest": 61}}, "+2": {"is_settled": false, "nearest_atoms_Å": {"O": [2.02, 2.02, 2.05, 2.05], "Hf": [2.51]}, "largest_move_of_a_host_atom_Å": 0.51, "the_cell's_moment_μB": 0, "highest_filled_orbital": {"eV": 1.41, "percent_on_the_guest": 61}, "lowest_empty_orbital": {"eV": 6.01, "percent_on_the_guest": 41}}, "0": {"is_settled": false, "nearest_atoms_Å": {"O": [2.02, 2.07, 2.13, 2.15, 2.4], "Hf": [2.44]}, "largest_move_of_a_host_atom_Å": 0.84, "the_cell's_moment_μB": 0, "highest_filled_orbital": {"eV": 2.91, "percent_on_the_guest": 57}, "lowest_empty_orbital": {"eV": 6.26, "percent_on_the_guest": 19}}, "-1": {"is_settled": false, "nearest_atoms_Å": {"O": [2.1, 2.15, 2.18, 2.41, 2.48], "Hf": [2.46, 2.54, 2.62]}, "largest_move_of_a_host_atom_Å": 0.84, "the_cell's_moment_μB": 1, "moment_on_the_guest_μB": 0.74, "highest_filled_orbital": {"eV": 3.83, "percent_on_the_guest": 54}, "lowest_empty_orbital": {"eV": 6.05, "percent_on_the_guest": 24}}}}, "DD-RSH-CAM": {"moments_and_shares": "Hirshfeld's and Voronoi's, in our DFT code", "by_charge": {"+6": {"is_settled": false, "nearest_atoms_Å": {"O": [1.81, 1.87, 1.88, 1.89, 2.04, 2.06, 2.13]}, "largest_move_of_a_host_atom_Å": 0.53, "the_cell's_moment_μB": 2, "moment_on_the_guest_μB": 1.21, "highest_filled_orbital": {"eV": -0.16, "percent_on_the_guest": 0}, "lowest_empty_orbital": {"eV": 2.79, "percent_on_the_guest": 47}}, "+5": {"is_settled": false, "nearest_atoms_Å": {"O": [1.88, 1.88, 1.89, 1.89, 1.94, 1.95]}, "largest_move_of_a_host_atom_Å": 0.91, "the_cell's_moment_μB": 3, "moment_on_the_guest_μB": 1.97, "highest_filled_orbital": {"eV": -0.12, "percent_on_the_guest": 0}, "lowest_empty_orbital": {"eV": 3.69, "percent_on_the_guest": 54}}, "+3": {"is_settled": false, "nearest_atoms_Å": {"O": [1.97, 1.97, 2.01, 2.02, 2.03, 2.03]}, "largest_move_of_a_host_atom_Å": 0.52, "the_cell's_moment_μB": 1, "moment_on_the_guest_μB": 0.78, "highest_filled_orbital": {"eV": 1.0, "percent_on_the_guest": 49}, "lowest_empty_orbital": {"eV": 4.56, "percent_on_the_guest": 61}}, "+2": {"is_settled": false, "nearest_atoms_Å": {"O": [2.02, 2.02, 2.05, 2.05], "Hf": [2.51]}, "largest_move_of_a_host_atom_Å": 0.51, "the_cell's_moment_μB": 0, "highest_filled_orbital": {"eV": 1.39, "percent_on_the_guest": 61}, "lowest_empty_orbital": {"eV": 7.23, "percent_on_the_guest": 29}}, "0": {"is_settled": false, "nearest_atoms_Å": {"O": [2.02, 2.06, 2.13, 2.15, 2.41], "Hf": [2.44]}, "largest_move_of_a_host_atom_Å": 0.84, "the_cell's_moment_μB": 0, "highest_filled_orbital": {"eV": 3.13, "percent_on_the_guest": 59}, "lowest_empty_orbital": {"eV": 7.32, "percent_on_the_guest": 9}}, "-1": {"is_settled": false, "nearest_atoms_Å": {"O": [2.11, 2.16, 2.19, 2.42, 2.46], "Hf": [2.45, 2.55, 2.62]}, "largest_move_of_a_host_atom_Å": 0.84, "the_cell's_moment_μB": 1, "moment_on_the_guest_μB": 0.84, "highest_filled_orbital": {"eV": 3.91, "percent_on_the_guest": 57}, "lowest_empty_orbital": {"eV": 7.16, "percent_on_the_guest": 15}}}}}, "structure": {"host": {"relaxed_in": "r²SCAN", "relaxed_by": "our DFT code", "origin_choice": 2, "cell": {"a": 3.576, "c": 5.202}, "sites": [["Hf", "2a", 0.75, 0.25, 0.75], ["O", "4d", 0.25, 0.25, 0.0538]], "starting_structure": "a calculated one from the Materials Project"}, "defect_in_r²SCAN": {"supercell_vectors_Å": [[3.576, 7.153, -5.202], [3.576, 7.153, 5.202], [7.153, -3.576, -5.202]], "the_16_nearest_atoms_from_the_guest_by_charge_Å": {"+6, not settled": [["O", -1.76, 0.0, -0.59], ["O", 1.79, 0.02, -0.67], ["O", 0.35, 1.56, 1.05], ["O", 0.37, -1.55, 1.09], ["O", -0.05, -1.54, -1.38], ["O", -0.09, 1.53, -1.42], ["O", -1.32, -0.02, 1.75], ["Hf", -1.67, 2.08, 0.2], ["Hf", -1.64, -2.1, 0.3], ["Hf", 0.37, 0.0, -2.81], ["O", 2.23, 0.03, 1.84], ["Hf", 2.37, -1.83, 0.34], ["Hf", 2.34, 1.9, 0.38], ["Hf", 0.43, -0.04, 3.01], ["O", -1.51, -0.06, -3.52], ["O", -3.17, -1.79, -1.2]], "+5, not settled": [["O", 0.06, -1.48, -1.21], ["O", -1.91, 0.0, -0.1], ["O", 1.91, 0.02, -0.1], ["O", -0.07, 1.48, -1.21], ["O", 0.0, -1.42, 1.37], ["O", 0.0, 1.42, 1.38], ["Hf", 0.0, 0.01, -2.72], ["Hf", -2.02, 1.89, 0.89], ["Hf", 2.04, -1.87, 0.9], ["Hf", -2.02, -1.9, 0.92], ["Hf", 2.01, 1.92, 0.92], ["O", -1.88, 0.0, 2.4], ["O", 1.89, -0.01, 2.41], ["Hf", 0.0, 0.01, 3.37], ["O", -1.95, -0.17, -2.92], ["O", 1.96, 0.13, -2.95]], "+3, not settled": [["O", 0.0, -1.96, 0.36], ["O", 0.0, 1.96, 0.36], ["O", 1.61, 0.03, 1.25], ["O", -1.62, -0.03, 1.25], ["O", -1.57, 0.0, -1.32], ["O", 1.57, 0.0, -1.31], ["Hf", 0.0, 0.0, 2.58], ["Hf", 1.88, 1.97, -0.61], ["Hf", -1.89, -1.97, -0.61], ["Hf", 1.89, -1.97, -0.63], ["Hf", -1.9, 1.97, -0.63], ["O", -0.02, 1.84, -2.16], ["O", 0.02, -1.84, -2.17], ["Hf", 0.0, 0.0, -3.17], ["O", 0.06, -1.9, 3.16], ["O", -0.06, 1.9, 3.16]], "+2, not settled": [["O", 1.63, 0.02, 1.22], ["O", -1.64, -0.01, 1.2], ["O", -0.01, -2.05, 0.26], ["O", 0.0, 2.05, 0.26], ["O", 1.59, 0.0, -1.38], ["O", -1.58, 0.0, -1.39], ["Hf", -0.01, 0.0, 2.49], ["Hf", -1.86, 1.94, -0.69], ["Hf", 1.84, -1.96, -0.7], ["Hf", 1.84, 1.96, -0.72], ["Hf", -1.85, -1.96, -0.71], ["O", 0.01, 1.84, -2.26], ["O", 0.02, -1.85, -2.27], ["Hf", 0.0, 0.0, -3.23], ["O", 0.07, -1.91, 3.06], ["O", -0.06, 1.9, 3.07]], "0, not settled": [["O", -1.77, 0.09, 0.99], ["O", -0.14, -2.07, 0.2], ["O", -0.11, 2.12, 0.25], ["O", 1.81, 0.06, -1.18], ["O", 1.75, 0.77, 1.45], ["Hf", -0.08, 0.21, 2.43], ["Hf", -1.96, -1.65, -0.69], ["Hf", 1.72, -1.93, -0.72], ["Hf", -1.91, 1.85, -0.7], ["Hf", 1.89, 1.95, -0.45], ["O", -0.04, -1.7, -2.29], ["O", -2.28, 0.09, -1.74], ["O", -0.31, 1.74, -2.27], ["O", -0.32, -1.75, 2.87], ["Hf", -0.29, 0.02, -3.38], ["O", 3.28, -1.58, 0.58]], "-1, not settled": [["O", -1.84, 0.27, 1.0], ["O", 1.81, 0.18, -1.14], ["O", -0.27, -2.16, 0.2], ["O", 1.65, 0.94, 1.49], ["Hf", -0.18, 0.35, 2.42], ["O", -0.23, 2.45, 0.36], ["Hf", 1.63, -1.84, -0.65], ["Hf", -2.04, -1.53, -0.65], ["Hf", 1.74, 2.07, -0.38], ["Hf", -1.93, 1.92, -0.6], ["O", -0.12, -1.61, -2.28], ["O", -0.32, 1.85, -2.17], ["O", -2.31, 0.22, -1.73], ["O", -0.45, -1.59, 2.86], ["Hf", -0.41, 0.13, -3.32], ["O", 3.18, -1.45, 0.66]]}}}, "notes": {"on all the methods": ["Charges from +6 to −2 were calculated, in a supercell of 60 atoms whose images lie 9.5 Å apart. There, at one mean-value k-point, away from Γ, VASP relaxed 25 defect structures with PBEsol, and then, with r²SCAN, the best at each charge that the defect held. A relaxation stops, often at its first step in the second functional, once it is predicted to gain under 4 meV more in the first or 8 meV in the second (16 after its first step), and that gain is counted. One that runs out of steps may have up to 50 meV left. The size correction (after Kumagai and Oba) uses a static permittivity of 17 to 175 by axis.", "Only its likeliest places were calculated, so a lower one may have been missed.", "A guest that takes a host atom's site, and leaves that atom between the others, can count as this defect too, but the search often misses such forms. The values aren't compared with those of the two as separate defects, which may cost less.", "Only the nearest neighbours are listed, so longer bonds may be left out.", "Every value leaves out spin–orbit coupling, which in r²SCAN hardly changes the host's gap.", "The host was relaxed with its symmetry kept. On a coarser k-mesh that both codes took, VASP's gap with the supercell's PAW files differs from our DFT code's in HSE06 by −0.059 eV (−0.9%), and in DD-RSH-CAM by −0.156 eV (−2.1%). The conduction-band bottom is set by our DFT code's gap, so depths below it from VASP's cells would change by as much against VASP's own.", "DD-RSH-CAM's share of exact exchange comes from the electronic permittivity in r²SCAN, and wasn't made self-consistent. Fitted to the screening in the random-phase approximation on r²SCAN's bands, its inverse range is 1.53 Å⁻¹.", "The search can miss a lower structure. In the quickest 59 settled defects of a random sample, twelve further random starting structures at each charge that they held lowered the least energy at some Fermi level by over 0.1 eV in 8, in r²SCAN's first supercell, and by up to 1.3 eV (26% of that gap). This record's search had no such random structures.", "To scale any error here, 0.1 eV is 1.6% of this crystal's gap in HSE06. The tests and other runs of ours that the methods' notes cite mostly used earlier builds of the programs."], "on r²SCAN": ["The band edges are HSE06's, by our DFT code, 6.4 eV apart, with the top placed by VASP. Aligned by the mean electrostatic potential, HSE06's valence-band top lies 0.68 eV below r²SCAN's, and its conduction-band bottom 0.43 eV above r²SCAN's, whose gap is 5.25 eV with the supercell's settings. Unless it is said below, a deep level stays put while those edges move, so its depth changes by that edge's shift.", "The defect's levels aren't settled, since at a charge of −2 a rearrangement reached the far half of the cell. Started from the same rearrangement, the perfect supercell gains nothing that matters in PBEsol, so the rearrangement is the defect's own, and reaches too far for this cell.", "The study goes on without counting those runs of the defect, so none of the numbers below is settled. That leaves no calculated state at a charge of −2, though one there may be stable. It may lie far lower, so any formation energy below may be far too high, and any charge beyond those that were calculated is a guess.", "At a charge of +2, it has 6 O at 2.03 to 2.11 Å. At a charge of +3, with one unpaired electron and 78% of the atoms' spin on one Ru, it has 6 O at 1.99 to 2.05 Å. At a charge of 0, it has 5 O at 2.03 to 2.40 Å and 1 Hf at 2.44 Å, and one O atom has moved 0.8 Å off its site. At a charge of −1, with one unpaired electron and 67% of the atoms' spin on one Ru, it has 5 O at 2.11 to 2.49 Å and 2 Hf at 2.45 to 2.54 Å, and 2 O atoms have moved 0.7 to 0.8 Å away from it. At a charge of +5, with three unpaired electrons and 65% of the atoms' spin on one Ru, it has 6 O at 1.91 to 1.97 Å, and one Hf atom has moved 0.9 Å away from it.", "Where the energy is below zero, the defect would form until it had moved the Fermi level.", "At a charge of 0 the defect can capture a hole from the valence-band top, which frees 3.97 eV. Its luminescence isn't settled, since its levels aren't, so these numbers are only for information. Of that relaxation, 0.40 eV is the correction for the cell's size, mostly for the ions' polarisation beyond it. The motion and its forces are only those within the cell. By the forces that set off that motion, the phonons' mean energy is 52 meV, and so the Huang–Rhys factor is 23. That makes the band 0.59 eV wide at half its height in the cold, and 0.68 eV at 300 K. The two states' parabolas cross 1.6 eV up, which is the classical barrier to capture without light. Any error in HSE06's gap passes into these energies. This capture is at the level (+1/0), 3.97 eV above the valence-band top and 2.39 eV below the conduction-band bottom. That isn't among the levels above, since the state at a charge of +1 misses being stable by 0.15 eV where it comes nearest. In that state, with one unpaired electron and 71% of the atoms' spin on one Ru, it has 5 O at 2.03 to 2.21 Å.", "At a charge of −2 at least one starting structure didn't settle, or moved atoms too far out for this cell, and is left out. Where Ru has a partly filled d or f shell, its levels are less sure, since r²SCAN misplaces such a shell. That near the valence-band top, and at so high a charge, (+6/+5) may not lie in the gap at all, given the error of the correction for the cell's size. At a charge of +6 the correction for the cell's size is 3.5 eV. It takes the charge as a point, and hasn't been tested here at so high a charge, so what rests on that state is less sure than usual.", "These further numbers aren't settled. A state at a charge of −2 isn't counted, since a rearrangement reached the far half of the cell. If it is counted, then by r²SCAN's own states, at +6, +5, +4, +3, +2, +1, 0, −1 and −2, (0/−2) lies 1.61 eV below the conduction-band bottom.", "The chemical potentials rest on energies at 0 K in r²SCAN, by our DFT code, of the elements, the host and any competing phases, each relaxed within its symmetry and searched for lower magnetic states in small cells. Those phases were picked from lists of known and predicted crystals by earlier calculations and learned potentials' estimates, so one may have been missed. Unmeasured cells that seem to be only the host with a little of the guest weren't counted."], "on HSE06": ["The defect's levels aren't settled, since at a charge of −2 a rearrangement reached the far half of the cell. Started from the same rearrangement, the perfect supercell gains nothing that matters in PBEsol, so the rearrangement is the defect's own, and reaches too far for this cell. The study goes on without counting those runs of the defect, so none of the numbers below is settled. That leaves no calculated state at a charge of −2, though one there may be stable. It may lie far lower, so any formation energy below may be far too high, and any charge beyond those that were calculated is a guess.", "Our DFT code then relaxed the perfect cell and nine of the defect's structures in HSE06, on the same lattice. The perfect cell's atoms moved by up to 0.02 Å, which gained 0.04 eV, and the defect's structures were given the same moves beforehand. The valence-band top and the gap of 6.33 eV are HSE06's by our DFT code for the crystal's own cell, whose atoms were relaxed likewise, but on a k-mesh and with its symmetry kept. That narrowed the gap by 0.03 eV.", "At each structure's end our DFT code searched for a lower electronic state, with the net spin free. The atoms were held in that search, so it can miss a state that is lower only once they have moved. For the states that count it found none more than 0.03 eV lower.", "As the Fermi level rises through the gap, the defect's charge goes from +6 to +5, then +3, then +2, then 0, then −1. (+6/+5) lies 0.00 eV above the valence-band top and 6.33 eV below the conduction-band bottom. (+5/+3) lies 1.50 eV above the valence-band top and 4.84 eV below the conduction-band bottom.", "At a charge of +3, with one unpaired electron and 73% of the atoms' spin on one Ru, it has 6 O at 1.98 to 2.03 Å. At a charge of 0, it has 5 O at 2.02 to 2.40 Å and 1 Hf at 2.44 Å, and one O atom has moved 0.8 Å off its site. At a charge of +5, with three unpaired electrons and 61% of the atoms' spin on one Ru, it has 6 O at 1.88 to 1.95 Å, and one Hf atom has moved 0.9 Å away from it. At a charge of −1, with one unpaired electron and 66% of the atoms' spin on one Ru, it has 5 O at 2.10 to 2.48 Å and 2 Hf at 2.46 to 2.54 Å, and 2 O atoms have moved 0.7 to 0.8 Å away from it.", "The defect's own relaxation in HSE06 gained 0.11 eV at +6, 0.07 eV at +5, 0.05 eV at +4, 0.04 eV at +3, 0.04 eV at +2, 0.03 eV at +1, 0.03 eV at 0 and 0.03 eV at −1.", "At a charge of 0 the defect can capture a hole from the valence-band top, which frees 4.15 eV. Its luminescence isn't settled, since its levels aren't, so these numbers are only for information. The atoms then move, by 6.8 amu^½ Å in mass-weighted distance, and give 1.29 eV to phonons, so the emission peaks at 2.87 eV. Of that relaxation, 0.42 eV is the correction for the cell's size, mostly for the ions' polarisation beyond it. The motion and its forces are only those within the cell. By the forces that set off that motion, the phonons' mean energy is 50 meV, and so the Huang–Rhys factor is 26. That makes the band 0.60 eV wide at half its height in the cold, and 0.69 eV at 300 K. The two states' parabolas cross 1.6 eV up, which is the classical barrier to capture without light. Any error in HSE06's gap passes into these energies. This capture is at the level (+1/0), 4.15 eV above the valence-band top and 2.18 eV below the conduction-band bottom. That isn't among the levels above, since the state at a charge of +1 misses being stable by 0.14 eV where it comes nearest. In that state, with one unpaired electron and 71% of the atoms' spin on one Ru, it has 5 O at 2.02 to 2.20 Å.", "At a charge of −2 at least one starting structure didn't settle, or moved atoms too far out for this cell, and is left out. Where Ru has a partly filled d or f shell, its levels are less sure, since its starting structures and spins come from semilocal functionals, and a hybrid too can misplace such a shell. That near the valence-band top, and at so high a charge, (+6/+5) may not lie in the gap at all, given the error of the correction for the cell's size. At a charge of +6 the correction for the cell's size is 1.3 eV. It takes the charge as a point, and hasn't been tested here at so high a charge, so what rests on that state is less sure than usual.", "These further numbers aren't settled. A state at a charge of −2 isn't counted, since a rearrangement reached the far half of the cell before the hybrid's own relaxation. If it is counted, then by HSE06's own states, at +6, +5, +4, +3, +2, +1, 0, −1 and −2, (0/−2) lies 1.44 eV below the conduction-band bottom."], "on DD-RSH-CAM": ["The defect's levels aren't settled, since at a charge of −2 a rearrangement reached the far half of the cell. Started from the same rearrangement, the perfect supercell gains nothing that matters in PBEsol, so the rearrangement is the defect's own, and reaches too far for this cell. The study goes on without counting those runs of the defect, so none of the numbers below is settled. That leaves no calculated state at a charge of −2, though one there may be stable. It may lie far lower, so any formation energy below may be far too high, and any charge beyond those that were calculated is a guess.", "Our DFT code then relaxed the perfect cell and nine of the defect's structures in DD-RSH-CAM, on the same lattice. The perfect cell's atoms moved by up to 0.02 Å, which gained 0.02 eV, and the defect's structures were given the same moves beforehand. The valence-band top and the gap of 7.35 eV are DD-RSH-CAM's by our DFT code for the crystal's own cell, whose atoms were relaxed likewise, but on a k-mesh and with its symmetry kept. That narrowed the gap by 0.01 eV. DD-RSH-CAM's share of exact exchange falls from 100% at short range to 21% at long range, which is the inverse of the crystal's electronic permittivity, and is half way between at 0.3 Å. Where a band edge is made of d levels whose shell isn't full, DD-RSH-CAM's gap can be far too wide: by 1 to 3 eV in the monoxides from MnO to NiO (Liu et al., 2020, J. Phys.: Condens. Matter 32, 015502). In our tests it is 0.7 eV too wide in TiO₂, whose shell is empty, and in LiCoO₂, whose cobalt has no moment, it is 6.5 eV where HSE06 gives 4.2.", "At each structure's end our DFT code searched for a lower electronic state, with the net spin free. The atoms were held in that search, so it can miss a state that is lower only once they have moved. For the states that count it found none more than 0.03 eV lower.", "It takes more than one electron at once, but there the charge +1 lies 0.06 eV higher, so near that a negative U isn't shown. (0/−1) lies 5.90 eV above the valence-band top and 1.45 eV below the conduction-band bottom.", "That puts (+6/+5) 6.26 eV, (+5/+3) 4.71 eV, (+3/+2) 4.27 eV, (+2/0) 2.24 eV and (0/−1) 1.41 eV below HSE06's conduction-band bottom.", "At a charge of +3, with one unpaired electron and 77% of the atoms' spin on one Ru, it has 6 O at 1.97 to 2.03 Å. At a charge of 0, it has 5 O at 2.02 to 2.41 Å and 1 Hf at 2.44 Å, and one O atom has moved 0.8 Å off its site. At a charge of +5, with three unpaired electrons and 66% of the atoms' spin on one Ru, it has 6 O at 1.88 to 1.95 Å, and one Hf atom has moved 0.9 Å away from it. At a charge of −1, with one unpaired electron and 69% of the atoms' spin on one Ru, it has 5 O at 2.11 to 2.46 Å and 2 Hf at 2.45 to 2.55 Å, and 2 O atoms have moved 0.7 to 0.8 Å away from it.", "The defect's own relaxation in DD-RSH-CAM gained 0.21 eV at +6, 0.13 eV at +5, 0.09 eV at +4, 0.07 eV at +3, 0.05 eV at +2, 0.03 eV at +1, 0.03 eV at 0 and 0.04 eV at −1.", "At a charge of +3 the defect can capture an electron from the conduction-band bottom, which frees 4.60 eV. Its luminescence isn't settled, since its levels aren't, so these numbers are only for information. The atoms then move, by 2.1 amu^½ Å in mass-weighted distance, and give 1.15 eV to phonons, so the emission peaks at 3.45 eV. Of that relaxation, 0.53 eV is the correction for the cell's size, mostly for the ions' polarisation beyond it. The motion and its forces are only those within the cell. By the forces that set off that motion, the phonons' mean energy is 71 meV, and so the Huang–Rhys factor is 16. That makes the band 0.67 eV wide at half its height in the cold, and 0.72 eV at 300 K. The two states' parabolas cross 2.6 eV up, which is the classical barrier to capture without light. Any error in DD-RSH-CAM's gap passes into these energies.", "At a charge of −2 at least one starting structure didn't settle, or moved atoms too far out for this cell, and is left out. Where Ru has a partly filled d or f shell, its levels are less sure, since its starting structures and spins come from semilocal functionals, and a hybrid too can misplace such a shell. That near the valence-band top, and at so high a charge, (+6/+5) may not lie in the gap at all, given the error of the correction for the cell's size. At a charge of +6 the correction for the cell's size is 1.4 eV. It takes the charge as a point, and hasn't been tested here at so high a charge, so what rests on that state is less sure than usual.", "These further numbers aren't settled. A state at a charge of −2 isn't counted, since a rearrangement reached the far half of the cell before the hybrid's own relaxation. If it is counted, then by DD-RSH-CAM's own states, at +6, +5, +4, +3, +2, +1, 0, −1 and −2, (0/−2) lies 1.68 eV below the conduction-band bottom."]}, "run_times": ["HSE06 single point, with a search for lower states, in our DFT code, 2 runs (60 to 61 atoms): 285 to 495 s each on 8 vCPUs (AMD EPYC, Intel Xeon).", "HSE06 relaxation, with a search for lower states, in our DFT code, 10 runs (60 to 61 atoms): 189 to 1,758 s each on 8 vCPUs (AMD EPYC, Intel Xeon).", "HSE06 band edges of the host in our DFT code (6 atoms): 10 s on 16 vCPUs (AMD EPYC).", "HSE06 relaxation of the host's own cell in our DFT code (6 atoms): 26 s on 8 vCPUs (Intel Xeon).", "HSE06 band edges of the host in our DFT code (6 atoms): 33 s on 8 vCPUs (Intel Xeon).", "DD-RSH-CAM single point, with a search for lower states, in our DFT code, 2 runs (60 to 61 atoms): 404 to 470 s each on 8 vCPUs (AMD EPYC, Intel Xeon).", "DD-RSH-CAM relaxation, with a search for lower states, in our DFT code, 10 runs (60 to 61 atoms): 292 to 1,311 s each on 8 vCPUs (AMD EPYC, Intel Xeon).", "DD-RSH-CAM band edges of the host in our DFT code (6 atoms): 11 s on 16 vCPUs (AMD EPYC).", "DD-RSH-CAM relaxation of the host's own cell in our DFT code (6 atoms): 35 s on 8 vCPUs (AMD EPYC).", "DD-RSH-CAM band edges of the host in our DFT code (6 atoms): 24 s on 8 vCPUs (AMD EPYC)."]}